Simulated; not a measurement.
{"formula": "MnPuF6", "space_group": "Fm-3m", "property": "electric field gradients and quadrupole couplings", "method": {"name": "r²SCAN+U (U = 1.7 eV on Mn and 1 eV on Pu)", "program": "dft", "known_error": "In our tests on 74 crystals, none a known magnet or with a U, 83 quadrupole couplings lay typically 10% from the measured ones, but small ones can be far off, and in four salts with nearly degenerate d orbitals Fe's Mössbauer splittings were mostly 1.6 to 3 times too large."}, "notes": ["The gradients are for atoms at rest. Vzz is the tensor's principal value of largest size.", "Spin–orbit coupling is left out, which can move the gradients at and beside Pu. In our tests it moved some heavy elements' by next to nothing, and Bi's in Bi₂Se₃ by over half.", "The gradients are those of the magnetic state, whose order, uneven filling of the orbitals or slight distortion can give a site a gradient or an asymmetry that the structure's symmetry forbids. Where it makes a site's atoms differ, the largest is given.", "The remaining notes are on the crystal's structure and ground state.", "In our tests on five chlorides and bromides, the gap in r²SCAN with a U was up to 1.5 eV too narrow. We have tested no fluoride, whose gap may be several eV too narrow.", "r²SCAN+U can choose the wrong magnetic order, or give one to a crystal that really has none."], "caution": "The crystal's structure or ground state is in some doubt; see the notes after the results.", "structure": {"cell": {"a": 8.512}, "sites": [["Mn", "4a", 0, 0, 0], ["Pu", "4b", 0.5, 0.5, 0.5], ["F", "24e", 0.2449, 0, 0]], "relaxed_in": "r²SCAN+U (U = 1.7 eV on Mn and 1 eV on Pu)", "starting_structure": "a calculated one from the Alexandria database"}, "values": {"sites": {"Mn": {"Vzz_1e21_V_per_m2": 0.0}, "Pu": {"Vzz_1e21_V_per_m2": null}, "F": {"Vzz_1e21_V_per_m2": 7.57, "asymmetry": 0.05, "Vzz_axis": "along ⟨100⟩ (along its bonds to Mn and Pu)"}}}, "ground_state": {"method": "r²SCAN+U", "program": "dft", "energy_above_hull_meV_per_atom": 47, "magnetic_order": "ferromagnetic"}, "notes_on_the_results": {"notes": ["In 10²¹ V/m², Vzz comes out as −34.7 (asymmetry 0.00) at Pu. That isn't given as a value, since the f shell may be partly filled, and this calculation can't be relied on for which of its orbitals are filled.", "Among the atoms of F, Vzz lies along 3 different directions.", "By Löwdin's projections, F's p orbital along the axis of Vzz holds 1.80 electrons, and the two across it 1.90 each on average. These counts move charge from anions to cations, so they compare only between sites with like neighbours, and to about 0.03 electron. In our tests an imbalance of under 0.2 electron followed the gradient poorly.", "The remaining notes are on the crystal's structure and ground state.", "The ground state's moments on plutonium are the spins alone, without the orbital moments that spin–orbit coupling brings. The real moments on plutonium, and their order, may be quite different, or they may vanish.", "An order of the f orbitals strains the crystal by up to 2.6% and shifts atoms by up to 0.03 Å, which is averaged out in the structure that is given.", "The electrons with a U may settle in several states, and this is the lowest that a search found in this cell. An order of f orbitals can distort a crystal far more here than it really does."]}, "run_times": {"this_property": ["r²SCAN+U single point with electric field gradients (8 atoms, 8×8×8 k-mesh, spin-polarised): 86 s on 4 vCPUs (Intel Xeon).", "r²SCAN+U single point (8 atoms, 8×8×8 k-mesh, spin-polarised): 97 s on 4 vCPUs (Intel Xeon).", "Together these used 12 vCPU-minutes."]}}